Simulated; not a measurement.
{"reaction": "[Si(OH)₄] + C₆H₆O₃ ⇌ [Si(C₆H₅O₃)(OH)₃] + H₂O", "what": "Exchange of hydroxide, oxide or water for C₆H₆O₃, to give Si(IV) with 1 × maltolate, at a net charge of 0", "ligand": {"name": "maltolate", "as_a_neutral_molecule": "C₆H₆O₃", "SMILES_without_its_movable_protons,_and_with_its_donors_numbered": "Cc1occc(=[O:1])c1[O-:2]"}, "about": "An equilibrium in water at 25 °C and infinite dilution, of the sort that decides what wet etches, cleans and polishes dissolve and keep in solution. A complex here has one central atom, and is given in its lowest form found, with whatever number of bound waters that has. Ions and ligands are crossed to fill series, so many of these species would really precipitate, polymerise or react further, or form too slowly to be seen, and none of that is considered.", "series": ["Exchange of hydroxide, oxide or water for C₆H₆O₃, to give M(IV) with 1 × maltolate, at a net charge of 0", "Exchange of hydroxide, oxide or water for L, with a charge of 0, to give Si(IV) with 1 × L, at a net charge of 0", "Exchange of hydroxide, oxide or water for C₆H₆O₃, to give Si(IV) with n × maltolate, at a net charge of 0", "Exchange of hydroxide, oxide or water for C₆H₆O₃, to give Si(IV) with 1 × maltolate, at a net charge of q"], "method": {"solvent": "There are two models of the water, both inside a continuum. The fuller one gives each solute 12 explicit outer waters, beyond any that are bound to its centre. The other has no outer waters. The continuum has no hydrogen bonds, and hydrates small or highly charged ions too weakly, so without outer waters a reaction that neutralises charge is often too favourable by many powers of ten.", "structures": "The learned potential OrbMol-v2, with a cheap continuum and corrections from DFT, searched the number of bound waters, the donors, the protons' places, the shape and the conformation. The lowest forms were then relaxed in B3LYP-D4 by PySCF, in C-PCM water with SMD's radii, with def2-SVP on H to F, def2-TZVP on heavier atoms (less the main groups' f functions), and diffuse functions on N, chalcogens and halogens. They were ranked by their free energy in ωB97M-V, the main method, less 8 kJ/mol for each bound water, which is our estimate of its gain from outer waters. The lowest was given outer waters, as were any close second and any likely form with one or two more bound waters, which may last only among outer ones. The lowest of those was then taken, by that method and the potential's vibrations, or by DFT's own where those were in doubt. It's used in every method. The model with no outer waters uses the form from which that cluster was begun, which needn't be its own lowest. Except under its clusters, a species is described below as it is with no outer waters.", "outer_waters": "The learned potential searched about 250 arrangements of the outer waters on that form, and B3LYP-D4 relaxed the whole of the likeliest cluster in which the solute keeps its protons and ligands. Its vibrations are from one-sided differences of DFT's forces, less the potential's estimate of their anharmonic error. A solute X has the chemical potential of X(H₂O)₁₂, less that of (H₂O)₁₂ at a twelfth of the liquid's concentration. One minimum so stands for the liquid's many arrangements. Bound waters may come off as it relaxes, which leaves more than 12 outer ones, and those further ones are subtracted at water's own chemical potential. The solute's conformation isn't searched again among the waters, so it may keep an inner hydrogen bond that they would really open. A free ligand, or an ion with only water's ligands, usually has the mean of two or three independent searches. Any CCSD(T) value with outer waters is ωB97M-V's, plus what CCSD(T) changes in the reaction without them, in which each proton is for this counted as H₃O⁺ less H₂O. There is none if a species has another form among the waters.", "free_energies": "All methods share the terms for nuclear motion: a rigid rotor with B3LYP-D4's unscaled harmonic vibrations, from differences of its forces, with Grimme's free-rotor entropy for modes under about 100 cm⁻¹. Small imaginary wavenumbers, which waters' nearly free turns often give, count as real. The terms include the spin's multiplicity and the symmetry number, which for a complex and its clusters is that of its donors on the nearest ideal polyhedron, halved if it's chiral and its ligand isn't. A linear complex has the whole molecule's, if that is larger. Other forms, conformers and orbital degeneracy aren't counted. Solutes are at 1 mol/L, and water is the pure liquid.", "energies": "Final energies are single points by PySCF, in the def2-TZVPD basis with density fitting, in SMD's continuum of water at 25 °C, with SMD18's radii for Br and I and at least 2 Å for each metal. Elements past Kr have def2's scalar-relativistic core potentials, and there is no other relativity, no spin–orbit coupling and no counterpoise correction. The second continuum is C-PCM, with 1.2 times the van der Waals radii (1.32 Å for H, and at least 2.4 Å for metals) and no surface tensions. The values in a vacuum are on the same structures. There most ions with two or more negative charges don't bind their last electrons, which only the basis holds in. CCSD(T) is a composite estimate of its basis limit in a vacuum, with ωB97M-V's solvation energy added: Hartree–Fock in quadruple zeta, MP2's correlation extrapolated from triple and quadruple zeta (both by PySCF), and Psi4's DLPNO-CCSD(T) less its local MP2 in triple zeta, with its normal cut-offs, but for a tight one on pairs and looser ones on triples. The bases are jun-cc-pV(n+d)Z for H, B to F and Al to Cl, cc-pwCVnZ for the d block, and aug-cc-pwCVnZ less its highest diffuse shell for the heavier p block, with core potentials from Cu on. The d block's outer cores and the heavier p block's d shells are correlated, and other cores are frozen. On 14 small reactions of ours, the local approximation was 0.014 eV (0.6% of their mean size) from canonical CCSD(T) on average, and at most 0.04 eV (3%), and bound every complex a little too weakly.", "water": "With outer waters, a water molecule's chemical potential is the step from (H₂O)₁₂ to (H₂O)₁₃, by the means of about 16 searches of each. Without them, it's that of one molecule in the continuum, at 55.34 mol/L.", "properties": "Charges, spins and Wiberg's bond orders are of ωB97M-V's orbitals in SMD, in intrinsic atomic orbitals that are built on the free atoms' Hartree–Fock orbitals. The frontier levels are that calculation's too, where the lowest empty one is often a diffuse state, and the dipole is about the centre of mass.", "tests": "Of 464 species that were searched again with twice the starts, 13 came out over 14 kJ/mol lower with outer waters, which is 2.5 powers of ten in a constant, and 13 as much higher. The largest fall was 25 kJ/mol. Of 925 searches of outer waters on ions that had several, 1 ended over 25 kJ/mol above their middle one, or the lower of two. Such a stray is left out, but wouldn't be noticed in a complex with a ligand, which nearly always has only one. In 189 reactions with no outer waters, ωB97M-V/def2-QZVPPD was 2.9 kJ/mol from the main method on average (4.2% of their free energies' mean size). In 189 reactions with no outer waters, ωB97M-V by Psi4 was 0.9 kJ/mol from the main method on average (1.3% of their free energies' mean size).", "runs": "The runs below include those on rival forms, whose warnings needn't apply to the forms that are used."}, "results": [{"model": "with 12 outer waters", "equation": "[Si(OH)₄] + C₆H₆O₃ ⇌ [Si(C₆H₅O₃)(OH)₃] + H₂O", "known_error": "We found too few measured constants of this sort to check it. As a rough guide, this is the check of our binding constants. Against 553 binding constants that were measured, or follow from measured constants, ωB97M-V's values with 12 outer waters were 2.5 powers of ten off on average (50% of their mean size), with a mean error of +1.8.", "scatter": "Independent searches of one solute's outer waters scatter by about 6 kJ/mol, which here is a standard deviation of about 1.3 in the value.", "log₁₀ K of exchange": {"ωB97M-V": -1.8, "PBE0-D3(BJ)": -2.6, "r²SCAN-D4": -2.4, "CCSD(T)": -2.1}, "agreement": "The 4 methods agree in sign, and span 0.8, or 44% of ωB97M-V's value. They share the structures and the model of the water, whose errors aren't in that spread."}, {"model": "with no outer waters", "equation": "[Si(OH)₄] + C₆H₆O₃ ⇌ [Si(C₆H₅O₃)(OH)₃] + H₂O", "known_error": "We found too few measured constants of this sort to check it. As a rough guide, this is the check of our binding constants. Against 553 binding constants that were measured, or follow from measured constants, ωB97M-V's values with no outer waters were 9.3 powers of ten off on average (185% of their mean size), with a mean error of +9.3.", "log₁₀ K of exchange": {"ωB97M-V": -1.8, "PBE0-D3(BJ)": -2.3, "r²SCAN-D4": -2.3, "LC-ωPBE-D3(BJ)": -1.9, "CCSD(T)": -2.1}, "agreement": "The 5 methods agree in sign, and span 0.5, or 28% of ωB97M-V's value. They share the structures and the model of the water, whose errors aren't in that spread.", "in_another_continuum": {"ωB97M-V in C-PCM": -1.9}}], "free_energy's_parts_kJ_per_mol": {"ωB97M-V energy in a vacuum": -9.2, "ωB97M-V SMD solvation": 2.0, "B3LYP-D4 nuclear motion, with spin and symmetry": 17.5, "total with no outer waters": 10.2, "ωB97M-V change to the model with outer waters": -0.1, "total with 12 outer waters": 10.1}, "species": [{"species": "[Si(OH)₄]", "spin": "singlet", "coordination_number": 4, "shape": "tetrahedral", "bonds_to_the_centre": [{"donor": "OH", "B3LYP-D4_lengths_Å": [1.635, 1.635, 1.635, 1.635], "ωB97M-V_bond_orders": [0.75, 0.75, 0.75, 0.75]}], "ωB97M-V_charges_e": {"Si": 1.97, "OH, on average": -0.49}, "most_positive_proton": {"on": "O", "ωB97M-V_charge_e": 0.426, "B3LYP-D4_bond_length_Å": 0.969}, "ωB97M-V_levels_eV": {"highest filled": -11.396, "lowest empty": 0.559}, "ωB97M-V_dipole_D": 0.03, "ωB97M-V_SMD_solvation_energy_kJ_per_mol": -68.9, "CCSD_T1_diagnostic": 0.011, "B3LYP-D4_zero_point_energy_kJ_per_mol": 148.4, "B3LYP-D4_symmetric_stretch_of_the_bonds_to_the_centre_cm⁻¹": 768, "symmetry_number": 12, "searched": {"relaxations by the learned potential": 264, "constitutions ranked by DFT": 4, "forms that DFT began to relax": 3}, "its_clusters_with_outer_waters": [{"hydrogen_bonds_given_to_the_outer_waters": 4, "hydrogen_bonds_taken_from_them": 5, "ωB97M-V_charge_on_them_e": 0.13, "B3LYP-D4_bonds_to_the_centre_Å": {"OH": [1.63, 1.635, 1.639, 1.642]}, "ωB97M-V_chemical_potential_less_that_with_no_outer_waters_kJ_per_mol": 4.4}, {"hydrogen_bonds_given_to_the_outer_waters": 4, "hydrogen_bonds_taken_from_them": 4, "ωB97M-V_charge_on_them_e": 0.17, "B3LYP-D4_bonds_to_the_centre_Å": {"OH": [1.634, 1.635, 1.635, 1.64]}, "ωB97M-V_chemical_potential_less_that_with_no_outer_waters_kJ_per_mol": -0.4}, {"hydrogen_bonds_given_to_the_outer_waters": 4, "hydrogen_bonds_taken_from_them": 4, "ωB97M-V_charge_on_them_e": 0.17, "B3LYP-D4_bonds_to_the_centre_Å": {"OH": [1.622, 1.634, 1.637, 1.65]}, "ωB97M-V_chemical_potential_less_that_with_no_outer_waters_kJ_per_mol": -0.3}]}, {"species": "C₆H₆O₃", "spin": "singlet", "the_ligands'_movable_protons_are_on": {"phenolic O": 1}, "most_positive_proton": {"on": "O", "ωB97M-V_charge_e": 0.414, "B3LYP-D4_bond_length_Å": 0.978}, "ωB97M-V_most_negative_donor's_charge_e": -0.65, "ωB97M-V_levels_eV": {"highest filled": -8.84, "lowest empty": 0.68}, "ωB97M-V_dipole_D": 6.13, "ωB97M-V_SMD_solvation_energy_kJ_per_mol": -30.5, "CCSD_T1_diagnostic": 0.0155, "B3LYP-D4_zero_point_energy_kJ_per_mol": 293.5, "symmetry_number": 1, "searched": {"relaxations by the learned potential": 132, "constitutions ranked by DFT": 2, "forms that DFT began to relax": 2}, "its_clusters_with_outer_waters": [{"hydrogen_bonds_given_to_the_outer_waters": 1, "hydrogen_bonds_taken_from_them": 3, "ωB97M-V_charge_on_them_e": -0.08, "ωB97M-V_chemical_potential_less_that_with_no_outer_waters_kJ_per_mol": 12.6}, {"hydrogen_bonds_given_to_the_outer_waters": 1, "hydrogen_bonds_taken_from_them": 4, "ωB97M-V_charge_on_them_e": -0.12, "ωB97M-V_chemical_potential_less_that_with_no_outer_waters_kJ_per_mol": 14.4}, {"hydrogen_bonds_given_to_the_outer_waters": 1, "hydrogen_bonds_taken_from_them": 3, "ωB97M-V_charge_on_them_e": -0.07, "ωB97M-V_chemical_potential_less_that_with_no_outer_waters_kJ_per_mol": 21.1}]}, {"species": "[Si(C₆H₅O₃)(OH)₃]", "spin": "singlet", "coordination_number": 4, "shape": "tetrahedral", "bonds_to_the_centre": [{"donor": "phenolic O of C₆H₅O₃", "B3LYP-D4_lengths_Å": [1.663], "ωB97M-V_bond_orders": [0.66]}, {"donor": "OH", "B3LYP-D4_lengths_Å": [1.634, 1.634, 1.637], "ωB97M-V_bond_orders": [0.75, 0.74, 0.75]}], "ωB97M-V_charges_e": {"Si": 1.94, "C₆H₅O₃": -0.45, "OH, on average": -0.5}, "most_positive_proton": {"on": "O", "ωB97M-V_charge_e": 0.424, "B3LYP-D4_bond_length_Å": 0.968}, "ωB97M-V_levels_eV": {"highest filled": -9.013, "lowest empty": 0.557}, "ωB97M-V_dipole_D": 10.47, "ωB97M-V_SMD_solvation_energy_kJ_per_mol": -66.6, "CCSD_T1_diagnostic": 0.0144, "B3LYP-D4_zero_point_energy_kJ_per_mol": 382.7, "symmetry_number": 3, "searched": {"relaxations by the learned potential": 176, "constitutions ranked by DFT": 17, "forms that DFT began to relax": 9}, "B3LYP-D4_harmonic_wavenumbers_cm⁻¹": "40 66 70 112 151 165 199 212 232 262 287 324 342 366 392 417 447 486 520 525 553 559 667 763 773 797 825 833 849 860 903 936 950 962 975 1036 1064 1104 1224 1254 1291 1370 1405 1414 1420 1494 1582 1632 1682 3038 3110 3176 3226 3248 3777 3788 3824", "B3LYP-D4_atoms_Å": "Si 0.000 0.000 0.000; C 1.643 -3.947 -1.651; C 0.642 -3.117 -2.369; O 0.230 -3.655 -3.543; C -0.673 -3.041 -4.320; C -1.234 -1.852 -3.985; C -0.859 -1.211 -2.755; O -1.322 -0.117 -2.341; C 0.128 -1.917 -1.959; O 0.533 -1.360 -0.796; H 2.535 -4.092 -2.280; H 1.939 -3.467 -0.711; H 1.221 -4.942 -1.432; H -0.890 -3.607 -5.226; H -1.968 -1.387 -4.645; O 0.893 0.049 1.367; O -1.563 -0.133 0.468; O 0.432 1.397 -0.728; H 0.017 1.539 -1.593; H 0.792 -0.660 2.019; H -2.201 -0.199 -0.261", "its_clusters_with_outer_waters": [{"hydrogen_bonds_given_to_the_outer_waters": 3, "hydrogen_bonds_taken_from_them": 5, "ωB97M-V_charge_on_them_e": 0.04, "B3LYP-D4_bonds_to_the_centre_Å": {"phenolic O of C₆H₅O₃": [1.656], "OH": [1.622, 1.631, 1.633]}, "ωB97M-V_chemical_potential_less_that_with_no_outer_waters_kJ_per_mol": 8.2}], "the_first_cluster's_B3LYP-D4_atoms_Å": "Si 0.000 0.000 0.000; C 3.258 -1.439 -2.425; C 1.985 -1.068 -3.092; O 2.087 -0.966 -4.439; C 1.030 -0.642 -5.198; C -0.193 -0.390 -4.673; C -0.389 -0.456 -3.248; O -1.470 -0.202 -2.666; C 0.782 -0.844 -2.481; O 0.666 -1.000 -1.140; H 4.049 -0.724 -2.702; H 3.135 -1.441 -1.336; H 3.581 -2.441 -2.754; H 1.280 -0.607 -6.259; H -1.024 -0.123 -5.326; O 0.882 -0.405 1.311; O -1.558 -0.344 0.349; O 0.226 1.544 -0.443; H -0.546 2.111 -0.789; H 0.571 -0.072 2.201; H -2.307 0.114 -0.141; O -4.086 0.109 -3.218; H -3.109 -0.050 -3.185; H -4.481 -0.764 -3.356; O -0.049 0.397 3.679; H 0.101 1.337 3.862; H -1.024 0.312 3.536; O -2.659 -0.043 2.888; H -2.859 -0.963 3.191; H -2.261 -0.172 1.997; O 1.335 2.745 -4.408; H 1.759 2.555 -3.532; H 1.706 3.595 -4.687; O 0.921 -3.183 1.705; H 1.079 -3.369 2.642; H 1.022 -2.208 1.620; O -1.374 2.932 -4.032; H -1.651 3.766 -4.440; H -0.396 2.885 -4.185; O -3.025 -2.710 3.491; H -2.620 -2.956 2.620; H -3.941 -3.022 3.442; O -3.580 0.994 -0.656; H -4.233 0.980 0.084; H -3.997 0.633 -1.471; O -4.973 0.974 1.707; H -4.218 0.601 2.222; H -5.689 0.328 1.804; O 2.432 2.156 -1.976; H 2.876 2.918 -1.574; H 1.664 1.968 -1.387; O -1.805 -3.122 1.080; H -1.839 -2.204 0.743; H -0.855 -3.247 1.313; O -1.756 2.955 -1.319; H -2.510 2.354 -1.117; H -1.667 2.955 -2.305"}], "run_times": ["a search by a learned potential (OrbMol-v2, with a cheap continuum), with single points by B3LYP-D4 in C-PCM water in PySCF, 3 runs (3 to 15 atoms): 18 to 154 s each on 8 vCPUs (AMD EPYC, Intel Xeon).", "relaxation of the likeliest forms by B3LYP-D4 in C-PCM water, in PySCF, 3 runs (3 to 15 atoms): 17 to 198 s each on 4 vCPUs (AMD EPYC, Intel Xeon).", "a search by a learned potential (OrbMol-v2, with a cheap continuum), with single points and forces by B3LYP-D4 in C-PCM water in PySCF, 2 runs (15 to 27 atoms): 92 to 867 s each on 8 vCPUs (AMD EPYC).", "vibrations by B3LYP-D4 in C-PCM water, in PySCF, 2 runs (3 to 9 atoms): 5 to 109 s each on 4 vCPUs (AMD EPYC).", "def2-TZVPD single points in PySCF, in four functionals in SMD water, and in ωB97M-V also in C-PCM and a vacuum, 8 runs (3 to 21 atoms): 11 to 922 s each on 4 vCPUs (AMD EPYC, Intel Xeon).", "a search for forms with more bound waters by a learned potential (OrbMol-v2, with a cheap continuum), with single points by B3LYP-D4 in C-PCM water in PySCF, 2 runs (15 to 27 atoms): 43 to 144 s each on 8 vCPUs (AMD EPYC, Intel Xeon).", "a search of outer waters by a learned potential (OrbMol-v2, with a cheap continuum), 7 runs (45 to 57 atoms): 520 to 1,062 s each on 32 vCPUs (AMD EPYC, Intel Xeon).", "relaxation with outer waters by B3LYP-D4 in C-PCM water, in PySCF, 7 runs (45 to 57 atoms): 370 to 1,292 s each on 16 vCPUs (AMD EPYC, Intel Xeon).", "vibrations with outer waters by B3LYP-D4 in C-PCM water, in PySCF, 12 runs (45 to 57 atoms): 1,224 to 2,179 s each on 32 vCPUs (AMD EPYC, Intel Xeon).", "def2-TZVPD single points in PySCF, in three functionals in SMD water, 6 runs (45 to 51 atoms): 548 to 1,669 s each on 16 vCPUs (AMD EPYC, Intel Xeon).", "vibrations by B3LYP-D4 in C-PCM water, in PySCF, 2 runs (15 to 21 atoms): 159 to 386 s each on 16 vCPUs (AMD EPYC).", "relaxation of the likeliest forms by B3LYP-D4 in C-PCM water, in PySCF (24 atoms): 609 s on 8 vCPUs (AMD EPYC).", "def2-TZVPD single points in PySCF, in three functionals in SMD water (57 atoms): 867 s on 32 vCPUs (AMD EPYC)."]}